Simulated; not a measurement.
{"formula": "TlFeVS3", "space_group": "P2_1/m", "property": "relaxed structure and formation energy", "method": {"name": "r²SCAN", "program": "our DFT code", "known_error": "On compounds other than oxides and halides in our tests, it missed measured formation enthalpies by 0.06 eV per atom and volumes by 1.6% on average. Its competing phases and elements may have used any of our builds. Put on one zero, their energies agreed within 0.13 meV per atom in nine of ten, but about one magnetic run in fifty ended in another state."}, "notes": ["The values with spin–orbit coupling rest on a further run, with no atom moved and the spins started along c. All the others leave it out. In our tests on six compounds, our DFT code and VASP differed by 0.01 eV per atom on average in the coupling's effect on the formation energy.", "The hull is built from a list of measured and predicted phases of these elements, in the same method. Most of those were relaxed by a learned potential and then loosely by DFT, which in a few left the potential's cell as it was.", "In our tests the cohesive energies of 22 transition metals missed by 0.4 eV per atom on average, and a compound carries its elements' errors in proportion.", "Without spin–orbit coupling, which lowers free atoms of Tl, Pb, Bi and Po, the cohesive energy is too high.", "A label such as S1 counts that element's sites, in the structure's order.", "Our list of phases has no other structure of this formula, so none was compared.", "Its gap is called direct or indirect in the zone of the magnetic cell, which is twice as large as the crystal's primitive cell and folds its bands.", "r²SCAN's large moments can open a gap in a chalcogenide or pnictide of Fe, Co or Ni that is really a metal, as FeSe is, though a real gap may also be over twice as wide.", "r²SCAN can choose the wrong magnetic order, or give one to a crystal that really has none."], "structure": {"cell": {"a": 8.042, "b": 3.624, "c": 9.468, "beta": 114.12}, "sites": [["Tl", "2e", 0.0231, 0.25, 0.2503], ["Fe", "2e", 0.4584, 0.25, 0.8746], ["V", "2e", 0.5409, 0.25, 0.343], ["S", "2e", 0.2456, 0.25, 0.6368], ["S", "2e", 0.3426, 0.25, 0.0615], ["S", "2e", 0.6526, 0.25, 0.6259]], "relaxed_in": "r²SCAN", "before_relaxation": {"source": "a calculated one from the Open Quantum Materials Database", "space_group": "P2_1/m", "cell": {"a": 8.098, "b": 3.402, "c": 9.338, "beta": 113.74}, "sites": [["Tl", "2e", 0.0074, 0.25, 0.2362], ["Fe", "2e", 0.4722, 0.25, 0.8903], ["V", "2e", 0.5288, 0.25, 0.328], ["S", "2e", 0.2574, 0.25, 0.6489], ["S", "2e", 0.3228, 0.25, 0.0618], ["S", "2e", 0.6518, 0.25, 0.6157]]}}, "values": {"formation_energy_eV_per_atom": -0.835, "energy_above_hull_meV_per_atom": 14, "cohesive_energy_eV_per_atom": 4.22, "band_gap_eV": 0.39, "gap_is_direct": false, "least_direct_gap_eV": 0.51, "density_g_per_cm3": 5.37, "volume_Å3_per_atom": 20.99, "magnetic_order": "antiferromagnetic", "kind_of_order_is_decided_in_this_method": true, "net_moment_μB_per_formula_unit": 0.0, "formation_energy_with_spin_orbit_eV_per_atom": -0.81, "band_gap_with_spin_orbit_eV": 0.37, "dimensions_of_bonding": 3, "is_polar": false, "nearest_neighbours_Å": {"Fe–S": 2.2, "V–S": 2.45, "Tl–S": 2.99}, "neighbours": {"Tl": "5 S (2 at 2.99, 2 at 3.31 and 1 at 3.35 Å) and 2 Tl at 3.62 Å [3 more S at 3.68 Å]", "Fe": "4 S (1 at 2.20, 1 at 2.31 and 2 at 2.33 Å), 2 V at 2.75 Å and 2 Fe at 2.84 Å [FeS₄ tetrahedron, angles 102 to 115°]", "V": "6 S (3 at 2.45 and 3 at 2.48 Å) and 2 Fe at 2.75 Å [VS₆ octahedron, angles 81 to 102°]", "S1": "1 Fe at 2.20 Å, 2 V at 2.45 Å and 3 Tl (2 at 3.31 and 1 at 3.35 Å)", "S2": "3 Fe (1 at 2.31 and 2 at 2.33 Å) and 1 V at 2.48 Å", "S3": "3 V (1 at 2.45 and 2 at 2.48 Å) and 2 Tl at 2.99 Å"}, "shortest_distances_of_other_pairs_Å": {"V–V": 3.62, "Tl–V": 3.89, "Tl–Fe": 3.99}, "lowest_mixture_of_other_formulas": [{"formula": "V3S4", "space_group": "C2/m", "share_of_atoms": 0.389, "formation_energy_eV_per_atom": -1.304, "structure_is_from": "the Materials Project"}, {"formula": "Tl3Fe2S4", "space_group": "Pnma", "share_of_atoms": 0.333, "formation_energy_eV_per_atom": -0.556, "structure_is_from": "the Materials Project"}, {"formula": "Tl2Fe3S4", "space_group": "Ibam", "share_of_atoms": 0.167, "formation_energy_eV_per_atom": -0.546, "structure_is_from": "the Materials Project"}, {"formula": "TlFe2S3", "space_group": "P2_1/m", "share_of_atoms": 0.111, "formation_energy_eV_per_atom": -0.591, "structure_is_from": "the Materials Project"}], "energy_above_that_mixture_meV_per_atom": 14}, "notes_on_the_results": {"notes": ["DFT reaches this structure both by itself and after a learned potential has taken the relaxation's first steps. No distortion of lower symmetry was looked for, except any that an order of spins or orbitals brings, so the crystal may be unstable against one.", "Through its 5 S, Tl shares edges with 4 Tl and 4 V, and corners with 3 Fe and 4 V. Through its 4 S, Fe shares edges with 2 Fe and 2 V, and corners with 3 Tl, 2 Fe (Fe–S–Fe 102°) and 1 V. Through its 6 S, V shares edges with 4 Tl, 2 Fe and 4 V, and corners with 4 Tl and 1 Fe.", "The formation energy is relative to hcp Tl, ferromagnetic bcc Fe, bcc V and orthorhombic S₈.", "Spin–orbit coupling changes the gap by at most a third, and on average narrows the direct gaps by under a third of the least one, so the bands are taken not to be inverted by it."]}, "run_times": {"relaxation_and_ground_state": ["The learned potential PET-OMat, first guess at the structure, which DFT may not use (12 atoms): 11 s on 4 vCPUs (AMD EPYC).", "Our DFT code, r²SCAN single point, 2 runs (12 atoms, 40 k-points, spin-polarised): 62 s to 3.7 min each on 4 vCPUs (Intel Xeon).", "Our DFT code, r²SCAN single point, 4 runs (spin-polarised, light settings): from 70 s (12 atoms, 120 k-points) to 3.9 min (24 atoms, 60 k-points) on 16 vCPUs, summing to 11 min.", "Our DFT code, r²SCAN relaxation, 12 runs: from 14 s (12 atoms, 360 k-points, spin-polarised, 2 steps) to 2.4 min (24 atoms, 72 k-points, spin-polarised, 15 steps) on 16 vCPUs, summing to 9.4 min.", "Our DFT code, r²SCAN single point (12 atoms, 120 k-points, light settings): 16 s on 4 vCPUs (Intel Xeon).", "Our DFT code, r²SCAN single point, 36 runs (spin-polarised, light settings): from 7 s (12 atoms, 120 k-points) to 42 s (24 atoms, 72 k-points) on 16 vCPUs, summing to 11 min.", "Our DFT code, r²SCAN single point with band energies, 4 runs (24 atoms, spin-polarised): from 10 s (24 k-points, bands at 17 k-points) to 89 s (96 k-points, bands at 39 k-points) on 16 vCPUs, summing to 3.4 min.", "Our DFT code, r²SCAN+SOC single point with band energies, 2 runs (24 atoms, 24 k-points): 82 s (bands at 17 k-points) and 84 s (with a search for the band edges over many further k-points) on 16 vCPUs.", "Together these used 10 vCPU-hours."]}}